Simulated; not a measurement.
{"formula": "LiInO2", "space_group": "I4_1/amd", "property": "orbital make-up of the electronic states", "method": {"name": "r²SCAN, with Löwdin's projections of the states", "program": "our DFT code", "known_error": "In our tests on 61 crystals, our DFT code and VASP agreed within 0.05 eV on a centre and 1 point on a share nine times in ten, but another choice of orbitals often changes a share by 10 to 60% of itself, and typically moves a centre by 0.1 eV, or by 0.3 for an early metal's d and 0.7 for a metal's p."}, "notes": ["Our DFT code projects the states on free atoms' orbitals, made orthogonal by Löwdin's method, and our own script averages over energy, so counts and shares are approximate.", "A shell's centre is the mean energy of the middle 80% of its filled states, over all its element's atoms, and its marks are the means around their 10% and 90% points. Its count includes its share of the bonds, so a formally empty shell has one too.", "What a shell has below the lowest energy that is counted, as in the 2s bands of N, O and F, is left out, so its count can be short.", "Energies are from the valence-band top, and states are counted down to −12 eV, or −17 for In 5s. A shell may have gaps between its marks, so its centre is a mean and needn't be a level. Weight in a distant band can pull a mark far out, and the centre too.", "The shares of the highest filled and the lowest empty state are means over any states that are degenerate with them. Those within 0.3 eV can differ, since a flatter band nearby can outweigh that state.", "These states are calculated without spin–orbit coupling, which would split In 5p.", "The remaining notes are on the crystal's structure and ground state.", "The gap in r²SCAN is typically 20 to 30% too narrow, by our tests."], "caution": "Some of these results are doubtful; see the notes after them.", "structure": {"origin_choice": 2, "cell": {"a": 4.325, "c": 9.319}, "sites": [["Li", "4a", 0, 0.75, 0.125], ["In", "4b", 0, 0.25, 0.375], ["O", "8e", 0, 0.25, 0.141]], "relaxed_in": "r²SCAN", "starting_structure": "a calculated one from the Materials Project"}, "values": {"filled_shells": {"In 5s": {"electrons_per_atom": 0.5, "centre_eV": -4.66, "lower_mark_eV": -5.6, "upper_mark_eV": -2.8}, "In 5p": {"electrons_per_atom": 0.8, "centre_eV": -2.94, "lower_mark_eV": -4.5, "upper_mark_eV": -1.3}, "O 2p": {"electrons_per_atom": 5.1, "centre_eV": -1.74, "lower_mark_eV": -4.2, "upper_mark_eV": -0.4}}, "shares_within_0.3_eV_of_the_valence_band_top_percent": {"O 2p": 94, "the rest": 5}, "shares_within_0.3_eV_of_the_conduction_band_bottom_percent": {"In 5s": 33, "O 2p": 14, "In 5p": 1, "the rest": 52}, "shares_of_the_highest_filled_state_percent": {"O 2p": 93, "the rest": 7}, "shares_of_the_lowest_empty_state_percent": {"In 5s": 33, "O 2p": 11, "the rest": 56}}, "ground_state": {"method": "r²SCAN", "program": "our DFT code", "energy_above_hull_meV_per_atom": 0, "magnetic_order": "none"}, "notes_on_the_results": {"notes": ["The rest of the states lies in shells that aren't named, such as most elements' outer s, or in no orbital, as between the atoms. At the conduction-band bottom it is so large that the named shells are a poor description. Most metals' empty p shells aren't projected on, so their neighbours' counts and shares take in part of that weight."]}, "run_times": {"this_property": ["Our DFT code, r²SCAN single point with density of states (8 atoms, 7×7×7 k-mesh, 14×14×14 k-mesh for the density of states): 5 s on 16 vCPUs (AMD EPYC)."]}}